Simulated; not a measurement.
{"formula": "TiNi", "space_group": "Pm-3m", "property": "relaxed structure and ground state", "method": {"name": "r²SCAN0", "program": "dft", "in_general": "The crystal is relaxed with density functional theory in a plane-wave PAW code, using r²SCAN0, a hybrid of r²SCAN with a quarter of exact exchange, with spin. DFT starts from a learned potential's guess (PET-MAD or PET-OMat) where that lies near the starting structure, and from the starting structure too where the guess goes far. A few collinear magnetic orders are tried wherever a moment survives, and the relaxation keeps the starting symmetry unless such an order lowers it. All this is at 0 K, for perfectly ordered crystals, without zero-point energy, spin–orbit coupling, a Hubbard U or long-range dispersion forces. Here r²SCAN relaxes each crystal first and searches its magnetic orders. r²SCAN0 then relaxes it again on a coarser k-mesh, and its energy is corrected to the usual mesh by the change that r²SCAN shows between the two. In HSE06, where we tested it, that leaves an error of about 2 meV per atom in an insulator, and up to 20 in a metal. Where both functionals give a crystal no moments and a gap of over 0.15 eV, and r²SCAN shows that the coarser mesh displaces its structure, that is corrected in the same way.", "caveats": ["Elemental Ni's magnetic order and energy are in doubt, since its d orbitals have several states. In our tests in HSE06, a ferromagnet of lower symmetry lay 0.05 eV per atom below the cubic one that was compared."]}, "notes": ["r²SCAN0 began from r²SCAN's result, and ran on a coarser k-mesh. Its energy is corrected to the usual mesh by the change that r²SCAN shows between the two, which in a metal leaves it uncertain by 5 to 20 meV per atom.", "Elemental Ni's magnetic order and energy are in doubt, since its d orbitals have several states. In our tests in HSE06, a ferromagnet of lower symmetry lay 0.05 eV per atom below the cubic one that was compared."], "caution": "Some of these results are doubtful; see the notes after them.", "structure": {"cell": {"a": 3.026}, "sites": [["Ti", "1a", 0, 0, 0], ["Ni", "1b", 0.5, 0.5, 0.5]], "relaxed_in": "r²SCAN0", "starting_structure": "a calculated one from the Materials Project", "before_relaxation": {"space_group": "Pm-3m", "cell": {"a": 2.988}, "sites": [["Ti", "1a", 0, 0, 0], ["Ni", "1b", 0.5, 0.5, 0.5]]}}, "values": {"volume_Å3_per_atom": 13.85, "density_g_per_cm3": 6.39, "formation_energy_eV_per_atom": -0.494, "band_gap_eV": 0.0, "magnetic_order": "ferromagnetic", "net_spin_moment_μB_per_formula_unit": 2.0, "largest_atomic_spin_moment_μB": 1.33}, "notes_on_the_results": {"notes": ["Relaxed TiNi: space group Pm-3m, 2 atoms in the primitive cell, 13.85 Å³ per atom, 6.39 g/cm³", "Neighbours: Ti has 8 Ni at 2.62 Å and 6 Ti at 3.03 Å. Ni has 8 Ti at 2.62 Å and 6 Ni at 3.03 Å.", "Formation energy: −0.494 eV per atom, from ω-Ti (space group P6/mmm, ferrimagnetic in the lowest state that our search found in r²SCAN0, unlike the real metal; r²SCAN0 puts this form 99 meV per atom lower than hcp Ti) and fcc Ni (space group Fm-3m, antiferromagnetic in the lowest state that our search found in r²SCAN0, unlike the real metal).", "Magnetism: ferromagnetic, with a net moment of 2.00 μB per formula unit (μ₀M = 0.842 T). The moments within atomic spheres, whose radii are about 0.4 of each atom's shortest bond and so grow with it, are Ti 0.65, Ni 1.33 μB. r²SCAN gives smaller moments or none. These came from a start with parallel high spins in r²SCAN0, which ended 375 meV per atom below its run from r²SCAN's state, before any atom moved. Opposed spins of that size weren't tried, so they may lie lower.", "The d or f electrons can settle in several states. Started with a U on them, they end 372 meV per atom lower than from the usual start, before r²SCAN0 moves any atom, and that state is given. The U itself isn't in the result. In a magnetic alloy or element, r²SCAN0 has several states of the d orbitals, and one of lower symmetry may lie below this one. In our tests in HSE06 one did in four of eight such metals, by 0.04 to 0.21 eV per atom.", "r²SCAN had relaxed the crystal to 13.34 Å³ per atom.", "Band gap (r²SCAN0): none, so it is a metal."], "on_the_method": {"caveats": ["The U itself isn't in the result. In a magnetic alloy or element, r²SCAN0 has several states of the d orbitals, and one of lower symmetry may lie below this one. In our tests in HSE06 one did in four of eight such metals, by 0.04 to 0.21 eV per atom."]}}, "run_times": {"this_calculation": ["r²SCAN single point, 16 runs: from 3 s (2 atoms, 2,048 k-points, light settings) to 12 s (2 atoms, 8,788 k-points, spin-polarised) on 4 vCPUs (AMD EPYC), summing to 98 s.", "r²SCAN relaxation, 3 runs (2 atoms, 4 steps): from 7 s (8,788 k-points) to 10 s (3,456 k-points, spin-polarised) on 4 vCPUs (AMD EPYC), summing to 25 s.", "r²SCAN0 single point, 3 runs (2 atoms, 1,458 k-points): from 41 s to 74 s (spin-polarised) on 16 vCPUs (AMD EPYC), summing to 2.9 min.", "r²SCAN0 relaxation (2 atoms, 1,458 k-points, spin-polarised, 4 steps): 2.8 min on 16 vCPUs (AMD EPYC).", "Together these used 99 vCPU-minutes."]}}